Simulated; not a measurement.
{"formula": "Zr3Bi2Sb", "space_group": "Cmcm", "property": "Bader charges", "method": {"name": "r²SCAN+rVV10, with Bader's analysis of the density", "program": "our DFT code", "known_error": "In our tests on over 100 crystals, our DFT code's and VASP's mean charges of an element differed by 0.01 e in the median, and by about 0.3 e at most, in perchlorates, where our DFT code's match a calculation with all the electrons."}, "notes": ["Sites are numbered by element in the order of the structure's list, and are given only where an element's atoms differ by 0.05 e or more.", "A Bader charge is not an oxidation state: in a salt it's usually smaller, and in an alloy it also counts how the atoms share the space.", "Our own script averages the atoms' charges, and gives any maximum of the density on a bond between two like atoms of a non-metal or metalloid to those atoms.", "Electrons between the atoms, as in an electride, count as an atom's unless the density has a maximum there.", "The values leave out spin–orbit coupling."], "values": {"mean_charges_e": {"Zr": 1.17, "Bi": -1.0, "Sb": -1.51}, "charges_of_unlike_sites_e": {"Zr1": 1.11, "Zr2": 1.2}, "mean_basin_volumes_Å3": {"Zr": 17.9, "Bi": 30.8, "Sb": 31.6}}, "structure": {"cell": {"a": 3.812, "b": 10.695, "c": 14.404}, "sites": [["Zr", "4c", 0, 0.1168, 0.25], ["Zr", "8f", 0, 0.4273, 0.1117], ["Bi", "8f", 0, 0.1419, 0.0498], ["Sb", "4c", 0, 0.8294, 0.25]], "relaxed_in": "r²SCAN+rVV10", "starting_structure": "a calculated one, made by putting other elements into a structure from the Materials Project or the Crystallography Open Database and relaxing it with the learned potential PET-OMat"}, "ground_state": {"method": "r²SCAN+rVV10", "program": "our DFT code", "energy_above_hull_meV_per_atom": 0, "magnetic_order": "none"}, "run_times": {"this_property": ["Our DFT code, r²SCAN+rVV10 single point with Bader charges (12 atoms, 300 k-points): 20 s on 16 vCPUs (AMD EPYC)."]}}